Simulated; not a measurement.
{"formula": "LiAlAs2O7", "space_group": "C2", "property": "quasiparticle band gap", "method": {"name": "G₀W₀ from r²SCAN, without phonons or spin–orbit coupling, but for the values that name the coupling", "program": "dft", "known_error": "In our tests on 25 oxides such as SnO₂, CaO and LaAlO₃, G₀W₀ from r²SCAN missed 12 measured band gaps by 0.4 eV on average, either way, and lay 0.3 above 13 edges of absorption."}, "notes": ["For the gap with spin–orbit coupling, each band edge is moved as the coupling moves it in r²SCAN.", "Excitons absorb light below this gap: by some tens of meV in a covalent semiconductor, by up to several tenths of an eV in an oxide, and by 1 to 4 eV where molecular ions or separate groups, such as NO₂⁻ or VO₄³⁻, hold them.", "The DFT code gives the quasiparticle levels, and our own scripts extrapolate them in plane waves and k-points and interpolate them onto a denser mesh of k-points.", "Coordinates of k are in the reciprocal axes of the conventional cell."], "caution": "Some of these results are doubtful; see the notes after them.", "structure": {"cell": {"a": 6.595, "b": 8.008, "c": 4.642, "beta": 104.28}, "sites": [["Li", "2a", 0, 0, 0], ["Al", "2a", 0, 0.3749, 0], ["As", "4c", 0.2142, 0.7175, 0.406], ["O", "2b", 0, 0.8115, 0.5], ["O", "4c", 0.1056, 0.1972, 0.2706], ["O", "4c", 0.1487, 0.5302, 0.2641], ["O", "4c", 0.2459, 0.3583, 0.8418]], "relaxed_in": "r²SCAN", "starting_structure": "a calculated one from the Materials Project"}, "values": {"band_gap_eV": 6.95, "gap_type": "indirect, but nearly direct", "valence_top_at": "zone-boundary point k = (0, 0, 0.5)", "conduction_bottom_at": "Γ", "least_direct_gap_eV": 6.99, "least_direct_gap_at": "Γ", "numerical_error_eV": 0.07, "quasiparticle_weight_at_valence_top": 0.79, "quasiparticle_weight_at_conduction_bottom": 0.84, "gap_between_the_same_states_in_r²SCAN_eV": 4.33, "gap_between_the_same_states_with_bare_exchange_eV": 14.8, "band_gap_with_spin_orbit_eV": 6.95, "least_direct_gap_with_spin_orbit_eV": 6.99}, "ground_state": {"method": "r²SCAN", "program": "dft", "energy_above_hull_meV_per_atom": 0, "band_gap_eV": 4.32, "magnetic_order": "none"}, "notes_on_the_results": {"notes": ["Other k-points, in another valley or along a flat band, lie so near an edge in energy that whether the gap is direct is too close to tell. Taken at face value, the valence band is 0.01 eV lower at a point near k = (0.2, 0, 0.29) than at the zone-boundary point k = (0, 0, 0.5).", "On 64 k-points, with the screening and the empty bands cut off at 100 eV, G₀W₀'s gap is an unconverged 6.72 eV. Extrapolating the mesh, from 24 and 64 points, changes that by −0.01 eV. Extrapolating the basis, by runs with harder PAW files and cutoffs of up to 260 eV on a coarser mesh, and by a remainder that is fitted to higher cutoffs in small cells, changes it by +0.24 eV. The numerical error is about ±0.07 eV, mostly from the basis.", "Spin–orbit coupling changes r²SCAN's gap by under 0.02 eV."]}, "run_times": {"this_property": ["G₀W₀@r²SCAN quasiparticle energies with their ground state, 4 runs (11 atoms): from 11 s (2×2×2 k-mesh, 309 bands, 100 eV screening cutoff) to 45 s (2×2×2 k-mesh, 615 bands, 165 eV screening cutoff) on 4 vCPUs (Intel Xeon), summing to 2.0 min.", "G₀W₀@r²SCAN quasiparticle energies with their ground state, 2 runs (11 atoms): 23 s (2×2×2 k-mesh, 1,174 bands, 260 eV screening cutoff) and 41 s (4×4×4 k-mesh, 309 bands, 100 eV screening cutoff) on 16 vCPUs (Intel Xeon).", "r²SCAN single point with band energies, 2 runs (11 atoms, 80 k-points): 9 s (bands at 2 k-points) and 11 s (bands at 24 k-points) on 4 vCPUs (Intel Xeon).", "r²SCAN+SOC single point with band energies (11 atoms, 80 k-points, with a search for the band edges over many further k-points): 13 s on 16 vCPUs (Intel Xeon).", "Together these used 30 vCPU-minutes."]}}